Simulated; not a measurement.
{"formula": "TaC", "space_group": "Fm-3m", "property": "relaxed structure and ground state", "method": {"name": "LAK", "program": "VASP 6.6.1", "in_general": "The crystal is relaxed with density functional theory in VASP, a plane-wave PAW code, using LAK, a meta-GGA functional, with spin. DFT starts from a learned potential's guess (PET-MAD or PET-OMat) where that lies near the starting structure, and from the starting structure too where the guess goes far. A few collinear magnetic orders are tried wherever a moment survives, and the relaxation keeps the starting symmetry unless such an order lowers it. All this is at 0 K, for perfectly ordered crystals, without zero-point energy, spin–orbit coupling, a Hubbard U or long-range dispersion forces. VASP gives the energies, forces and stresses, and our own optimiser moves the atoms and the cell, with the stress corrected for the finite cutoff."}, "values": {"volume_Å3_per_atom": 11.27, "density_g_per_cm3": 14.21, "formation_energy_eV_per_atom": -0.609, "band_gap_eV": 0.0, "magnetic_order": "none"}, "structure": {"cell": {"a": 4.484}, "sites": [["Ta", "4a", 0, 0, 0], ["C", "4b", 0.5, 0.5, 0.5]], "relaxed_in": "LAK", "starting_structure": "a measured one from the Crystallography Open Database", "before_relaxation": {"space_group": "Fm-3m", "cell": {"a": 4.454}, "sites": [["Ta", "4a", 0, 0, 0], ["C", "4b", 0.5, 0.5, 0.5]]}}, "measured": ["Measured at an unlisted temperature: a = 4.454 Å (Wyckoff, Crystal Structures, volume 1, 1963; COD 9008731). The relaxed volume is 2.0% larger."], "notes_on_the_results": {"notes": ["Relaxed TaC: space group Fm-3m, 2 atoms in the primitive cell, 11.27 Å³ per atom, 14.21 g/cm³", "Neighbours: Ta has 6 C at 2.24 Å and 12 Ta at 3.17 Å [TaC₆ octahedron]. C has 6 Ta at 2.24 Å.", "Formation energy: −0.609 eV per atom, from bcc Ta (space group Im-3m) and graphite (space group P6_3/mmc).", "Magnetism: no moments. No lower state came from starting with parallel spins. The first, coarse run had moments, which died in the relaxation.", "Band gap (LAK): none, so it is a metal. The density of states at the Fermi level, averaged over about 0.1 eV, is 0.30 per eV per atom."]}, "run_times": {"this_calculation": ["VASP, LAK single point, 3 runs (2 atoms, light settings): from 18 s (12×12×12 k-mesh) to 32 s (12×12×12 k-mesh, spin-polarised) on 4 vCPUs (AMD EPYC), summing to 72 s.", "The learned potential PET-OMat, finite-difference Hessian to precondition DFT's relaxation, 3 runs (2 atoms): 9 to 11 s each on 4 vCPUs (AMD EPYC), summing to 30 s.", "VASP, LAK relaxation, 3 runs (2 atoms, 3 steps): from 98 s (17×17×17 k-mesh) to 2.5 min (13×13×13 k-mesh, spin-polarised) on 4 vCPUs (AMD EPYC), summing to 5.9 min.", "VASP, LAK single point with band energies (2 atoms, 12×12×12 k-mesh, bands at 177 k-points): 41 s on 4 vCPUs (AMD EPYC).", "Together these used 33 vCPU-minutes."]}}